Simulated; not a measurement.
{"formula": "Ag3TaS4", "space_group": "P-43m", "property": "spin–orbit splittings at the band edges", "method": {"name": "r²SCAN with spin–orbit coupling", "program": "dft", "known_error": "In our tests on 11 semiconductors with no atom heavier than tellurium, r²SCAN's split-off energies were typically 5% under the measured ones (in Carrier and Wei, arXiv:cond-mat/0403409), while its gaps are usually too narrow, and its spin splittings have had only one test against measurement (Sakano et al., arXiv:1205.3005)."}, "notes": ["The bands, and so the gap, were made self-consistent with spin–orbit coupling, with no atom moved.", "The remaining notes are on the crystal's structure and ground state.", "r²SCAN+rVV10 puts Cu's and Ag's filled d levels too high, so such a compound's gap is typically 0.6 to 1.1 eV too narrow, and can close."], "values": {"r²SCAN_gap_without_the_coupling_eV": 2.09, "r²SCAN_gap_with_the_coupling_eV": 2.04, "valence_top_at": "R", "conduction_bottom_at": "Γ", "valence_split_off_energy_eV": 0.073, "valence_spin_splitting_meV": 0, "valence_spin_splitting_coefficient_α_eV_Å": "under 0.05", "conduction_spin_splitting_meV": 0, "conduction_spin_splitting_coefficient_α_eV_Å": "under 0.05"}, "structure": {"cell": {"a": 6.015}, "sites": [["Ag", "3c", 0, 0.5, 0.5], ["Ta", "1b", 0.5, 0.5, 0.5], ["S", "4e", 0.2762, 0.2762, 0.2762]], "relaxed_in": "r²SCAN+rVV10", "starting_structure": "a calculated one, made by putting other elements into a structure from the Materials Project or the Crystallography Open Database and relaxing it with the learned potential PET-OMat"}, "ground_state": {"method": "r²SCAN+rVV10", "program": "dft", "energy_above_hull_meV_per_atom": 34, "magnetic_order": "none"}, "notes_on_the_results": {"notes": ["Without the coupling, the valence edge at R is a threefold level. With it, the edge there is twofold, counting spins, and a fourfold level lies 73 meV lower, which is the split-off energy. The coupling has the reverse of its sign in p orbitals, so papers often give this energy a minus sign.", "Without the coupling, the conduction edge isn't a threefold level that lies clear of the other bands, so it gets no split-off energy.", "Spins at the valence edge: the band's two branches lie within 1 meV of each other. Near R they have no splitting that is linear in k, or one with a coefficient under 0.05 eV Å.", "Spins at the conduction edge: the band's two branches lie within 1 meV of each other. Near Γ they have no splitting that is linear in k, or one with a coefficient under 0.05 eV Å."]}, "run_times": {"this_property": ["r²SCAN single point, 2 runs (8 atoms): 7 s (54 k-points) and 8 s (256 k-points) on 4 vCPUs (AMD EPYC).", "r²SCAN single point with band energies, 3 runs (8 atoms, 54 k-points): from 7 s (bands at 6 k-points) to 11 s (bands at 4 k-points) on 4 vCPUs, summing to 26 s.", "r²SCAN+SOC single point with band energies (8 atoms, 54 k-points, with a search for the band edges over many further k-points): 13 s on 16 vCPUs (AMD EPYC).", "Together these used 6.2 vCPU-minutes."]}}